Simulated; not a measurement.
{"formula": "Hg3Se2Cl2", "space_group": "I2_13", "property": "large polarons", "method": {"name": "r²SCAN+rVV10, by Fröhlich's model and Feynman's solution of it, from the band masses, the Born charges and the vibrations at Γ, with the response to a field in r²SCAN", "program": "dft", "known_error": "In our tests on six simple semiconductors and halides, the electrons' coupling lay within 20% of the value that follows from measurements in five (listed by Devreese, arXiv:cond-mat/0004497) and was half of it in CuCl (whose measured phonon we took from memory), and holes, edges of d or f bands and compounds of Pb, Bi or Po weren't tested."}, "notes": ["Spin–orbit coupling is left out. Where an edge is made of the levels of Hg or Se, other than s levels, it can change that carrier's mass severalfold, and the other values change with the mass.", "Masses are in electron masses, at the polar phonons' energy from each band edge, and α is the Fröhlich coupling. The model leaves out short-range forces, which can trap a carrier whatever its α.", "The remaining notes are on the crystal's structure and ground state.", "The gap in r²SCAN+rVV10 is typically 20 to 30% too narrow, by our tests."], "values": {"electron_frohlich_coupling": 1.75, "electron_polaron_binding_meV": 31, "electron_polaron_mass_m_e": 0.43, "hole_frohlich_coupling": 4.94, "hole_polaron_binding_meV": 92, "hole_polaron_mass_m_e": null, "mean_longitudinal_polar_phonon_meV": 17}, "structure": {"cell": {"a": 9.058}, "sites": [["Hg", "12b", 0.3084, 0, 0.25], ["Se", "8a", 0.2768, 0.2768, 0.2768], ["Cl", "8a", 0.0189, 0.0189, 0.0189]], "relaxed_in": "r²SCAN+rVV10", "starting_structure": "a measured one from the Crystallography Open Database"}, "ground_state": {"method": "r²SCAN+rVV10", "program": "dft", "energy_above_hull_meV_per_atom": 0, "magnetic_order": "none"}, "notes_on_the_results": {"notes": ["ε∞ is 5.53 and ε₀ is 14.2, and 1/ε∞ − 1/ε₀, as a mean over directions, is 0.110. The longitudinal polar modes that screen most lie between 8 and 26 meV. One mean stands for them only roughly.", "Electrons, at Γ: the conductivity mass is 0.31, and α uses ⟨√m⟩² = 0.30. Summed over the polar modes, α is 1.75, and with a mean phonon of 17 meV the length √(ħ/2mω) is 27.0 Å. The polaron is bound by 30.9 meV, and its mass is 0.43.", "Holes, at N: the conductivity mass is 1.6, and α uses ⟨√m⟩² = 2.4. Summed over the polar modes, α is 4.94, and with a mean phonon of 17 meV the length √(ħ/2mω) is 9.6 Å. The polaron is bound by 91.8 meV, and its mass is 8.3. With the band's anisotropy, the coupling adds to the polaron's mass, to first order, as α = 6.05 would in a round band. By direction and band, the masses run from about 1.1 to 11 or more, so one mass stands for them only roughly. The polaron's mass counts as no value, since at so strong a coupling it rises steeply with any error in α, and the carrier may trap itself.", "Each band within 0.12 eV of an edge is calculated out to 0.4 Å⁻¹ from it, and interpolated smoothly between the calculated directions. The conductivity mass is from the carriers' mean squared speed in those bands, by Boltzmann's weights. Their kT is set to two fifths of the phonons' energy, so that a parabolic band's current would be carried at that energy.", "For the coupling and the range of masses, a band is taken as a parabola in each direction, which understates α and the polaron's mass where it flattens further out. Where it doesn't reach the phonons' energy, the parabola is fitted where it comes nearest to that, and is rough. In the coupling, a split-off band counts by its Boltzmann factor at 300 K, or is left out if it's over 0.04 eV away and flat in some direction. A polaron's mass is the conductivity mass times the factor that Feynman's whole solution gives for the ellipsoid that best fits its band."]}, "run_times": {"this_property": ["r²SCAN+rVV10 finite-difference Γ-point phonons with their ground state (14 atoms, 4×4×4 k-mesh): 98 s on 16 vCPUs (Intel Xeon).", "r²SCAN DFPT permittivity and Born charges with their ground state (14 atoms, 4×4×4 k-mesh, further k-points of its own for the field's response): 21 s on 16 vCPUs (AMD EPYC).", "r²SCAN+rVV10 single point with band energies, 2 runs (14 atoms, 3×3×3 k-mesh): 18 s (bands at 56 k-points) and 37 s (bands at 105 k-points) on 16 vCPUs (Intel Xeon).", "Together these used 46 vCPU-minutes."]}}